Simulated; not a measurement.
{"formula": "Ba2PdAu4Ge3", "space_group": "P-4m2", "property": "plasma frequency and Fermi velocity", "method": {"name": "r²SCAN", "program": "The DFT code and BoltzTraP2 26.3.1", "known_error": "In our tests on 28 metals, its plasma frequencies missed the measured ones by 13% in the median and were mostly too high, most of all in the magnets Fe and FeSn, at 1.7 and 2.6 times the measured."}, "notes": ["BoltzTraP2 interpolated the bands from 228 irreducible k-points. The sums over the Fermi surface are at 300 K, without spin–orbit coupling. The plasma frequency is Drude's, unscreened. All electrons are taken to have one mean free path λ, which isn't calculated. Correlations that make electrons heavier are left out."], "structure": {"cell": {"a": 4.637, "c": 10.546}, "sites": [["Ba", "2g", 0, 0.5, 0.2437], ["Pd", "1a", 0, 0, 0], ["Au", "1c", 0.5, 0.5, 0.5], ["Au", "1d", 0, 0, 0.5], ["Au", "2g", 0, 0.5, 0.8689], ["Ge", "1b", 0.5, 0.5, 0], ["Ge", "2g", 0, 0.5, 0.623]], "relaxed_in": "r²SCAN", "starting_structure": "a calculated one from the Alexandria database"}, "values": {"plasma_frequency_eV": 3.84, "rms_fermi_velocity_1e5_m_per_s": 5.17, "resistivity_times_mean_free_path_1e-16_ohm_m2": 18.5, "lowest_plasma_frequency_eV": 2.0, "highest_plasma_frequency_eV": 4.49, "resistivity_times_mean_free_path_along_best_axis_1e-16_ohm_m2": 14.0, "resistivity_times_mean_free_path_along_worst_axis_1e-16_ohm_m2": 51.2}, "ground_state": {"method": "r²SCAN", "program": "dft", "energy_above_hull_meV_per_atom": 91, "magnetic_order": "none"}, "notes_on_the_results": {"notes": ["The plasma frequency is 4.49 eV in the ab plane and 2.00 along c, with a root mean square of 3.84. On their own k-mesh, these sums have 0.48 states per eV and atom at the Fermi level.", "The resistivity times λ is 14.0 × 10⁻¹⁶ Ω m² in the ab plane and 51.2 along c, with a harmonic mean of 18.5."]}, "run_times": {"this_property": ["r²SCAN single point with band energies (10 atoms, 196 k-points, bands at 40 k-points): 71 s on 4 vCPUs (Intel Xeon).", "r²SCAN single point with band energies, 4 runs (10 atoms, 196 k-points): from 17 s (bands at 105 k-points) to 57 s (bands at 320 k-points) on 16 vCPUs (Intel Xeon), summing to 3.1 min.", "BoltzTraP2, band interpolation and Boltzmann transport, 3 runs (10 atoms, 6 bands): from 4 s (40 irreducible k-points) to 4 s (228 irreducible k-points) on 4 vCPUs (Intel Xeon), summing to 12 s.", "Together these used 55 vCPU-minutes."]}}